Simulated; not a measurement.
{"property": "capture of carriers at a defect's level", "host": "α-Al₂O₃", "formula": "Al2O3", "space_group": "R-3c", "defect": "an interstitial Ta", "symbol": "Ta_i", "level": "(+4/+3)", "series": ["Capture at the levels of Ta_i in α-Al₂O₃", "Capture at the (+4/+3) level of Ta_i in α-Al₂O₃, alone and with a neighbouring defect", "Capture at the (+4/+3) level of interstitials in α-Al₂O₃", "Capture at the (+4/+3) level of interstitial Ta, in several hosts"], "method": "Every value is calculated by DFT, and not measured, in our plane-wave PAW DFT code. Each is under its method's name: the screened hybrid HSE06; DD-r²SCAN, which is r²SCAN with a share of 1/ε∞ = 0.322 of unscreened exact exchange; the middle-range hybrid HISS; or plain r²SCAN, whose gap is too narrow. The cell has 190 sites, on r²SCAN's lattice, with one mean-value k-point and smooth cutoffs centred on 510 eV (HSE06 and HISS) and 540 eV (DD-r²SCAN and r²SCAN). Each charge's start came from a search of many sites, shapes and spins in r²SCAN and HSE06. HSE06 relaxed those starts. To find two states that a downhill path joins, one charge's structure is then given the other charge and relaxed. Each method relaxed both states at those spins, and followed each along the line through the minima, with closed shells kept unpolarised. Lower electronic states were searched for at both minima's structures, and not at the other points. The points take a looser SCF tolerance than the default, which moved a test's energy by under 0.2 meV. Where the carrier leaves its orbital on the defect, the difference of the two curves is extended as a straight line. Levels have Kumagai and Oba's correction (Phys. Rev. B 89, 195205), and count from that method's own band edges. The ions beyond the cell are added, as a second vibration that a point charge displaces, to the relaxation energies, Huang–Rhys factors, light, barriers and cross-sections. Cross-sections follow Alkauskas, Yan and Van de Walle (Phys. Rev. B 90, 075202), on each method's anharmonic curves. All take HSE06's electron–phonon coupling with the bands within 26 meV of the edge, uncorrected for the cell's charge, and a point charge's Sommerfeld factor at HSE06's harmonic mean mass. That analysis is by our own code. There is no spin–orbit coupling, dispersion term, vibrational entropy or narrowing of the gap by vibrations.", "lab_check": {"result": "This kind missed most of the marks that were set before it was compared with measurements. Only its levels passed. The figures are HSE06's, mostly for Si, Ge and GaN, and no gate oxide or silicon nitride was checked.", "levels": "Passed in HSE06 and DD-r²SCAN, and missed in the other two. 55 of 57 were found, and missed by 0.13 eV on average (10% of the gap), and by up to 0.67. DD-r²SCAN's missed by 0.13, HISS's by 0.18 and r²SCAN's by 0.28. Differences within a host missed by 0.14 eV, which is 90% of their mean size, though those over 0.2 eV had the right sign in 93% of pairs. The only three in oxides (Ga₂O₃ and ZnO) were all about 0.4 eV too shallow (34 to 71% of their depth). HSE06's gaps of GaN and AlN are 8% too narrow, and the other hybrids' 5 to 16% too wide. Oxides' gaps may be further off.", "relaxation_energies": "Missed. 20 were too large by 0.17 eV on average (53% of the measured mean), as an offset and not a factor, and the other hybrids' were larger still. In GaN about 0.07 eV of that comes from how the measured ones are defined. Changes within a host were good to 28%, and those over 0.1 eV had the right sign in 96% of pairs. Ten phonon energies were 37% too low, largely as they leave out the ions beyond the cell.", "light": "Missed. All 16 energies were too low, by 0.45 eV on average (17%; DD-r²SCAN's missed by 12% and HISS's by 11%) and by up to 1.3 in ZnO, though changes over 0.2 eV within a host all had the right sign. Ten widths in GaN were within 11% on average, but their order was unreliable.", "cross_sections": "Missed badly. 30 of 44 got a value. The 16 that release under three times their relaxation energy were off by a median factor of 10, and by up to 10⁵. The other 14 were off by a median factor of about 6,000, and by up to 10¹⁰ or more, nearly all too low, as were all 7 at attractive centres.", "barriers": "Missed. The cross-sections' own had a value for only 11, which missed by 0.02 eV on average, or as much as their size. Of the 16 classical barriers on the curves, 8 were under 0.1 eV, and the rest were 0.12 to 2.3 eV. So a high barrier or a small cross-section here doesn't show that the real capture is slow."}, "known_error": "A random sample, of 69 levels of 25 defects, was repeated in HSE06 in a cell about twice as large, at one k-point. In gaps over 2 eV the levels moved by 0.3% of the gap on average, the relaxation energies by 1.5% of their mean and the barriers by 5% of theirs. In narrower gaps those were 1.3%, 7% and 27%, the last mostly in a few cases. Cross-sections typically moved under twofold, but at worst by over 10⁵ (in Ge). By the later, fuller set of those repeats, about one in nine distances between the minima, and one in seven Huang–Rhys factors, moved by 10% or more. Searching 26 crossings in all coordinates changed their barriers by about 20% of their mean, and lowered 5 by over 0.1 eV. In a small cell, VASP's HSE06 repeated 172 sums of the two relaxation energies to 0.3% of their mean in the wider gaps, and to 0.5% in the narrower. In one more it ended in another electronic state, and was 55% higher. A barrier that rests on an extended curve is rough. Searching 47 defects again, with three times the random moves, found a state that was over 0.1 eV lower at 5 of their 154 stable charges (3%), all in oxides.", "definitions": "Q is the mass-weighted distance along the straight line from the higher charge's minimum (x = 0) to the lower's (x = 1). A charge's relaxation energy is its energy at the other's structure above its own minimum. Its phonon energy is from the cell's curvature along Q about that minimum, and its Huang–Rhys factor counts the phonons in its relaxation. A barrier on the curves is the least classical energy at which the two states meet, with the carrier at its band's edge. Tunnelling or a crossing off the line can make a real activation energy far lower, and a repulsive centre's field adds to it. Marcus's is (released − λ)²/4λ, for the mean relaxation energy λ, where the two are within twofold. A capture is inverted if it releases more than the final charge's relaxation energy. Light's energies are vertical ones, between the level and that band's edge. They're given where they lie in the gap and both charges keep the carrier on the defect, and don't show that it glows. A width is at half height, for a Gaussian. It takes one vibration along the line for all those in the cell, and so is narrower than they would give wherever soft and stiff ones both take part. A cross-section is for direct capture by many phonons alone, into one final structure, and is the coefficient over √(3kT/m), with the density-of-states mass. It leaves out capture through excited or hydrogen-like states, other vibrations, Auger capture and light, so a real one can be far larger. The carrier is taken to be in its band, though many oxides trap holes by themselves. A host's atom between the sites, with an empty site beside it, has sometimes just swung aside by about 1 Å, with its bonds whole. A small v is a vacancy.", "notes_with_values_in_HSE06_unless_they_name_another_method": ["Some of these results are doubtful; see the notes after them."], "band_gap_eV": {"HSE06": 8.11, "DD-r²SCAN": 10.15, "HISS": 9.45, "r²SCAN": 7.15}, "level_above_valence_band_eV": {"HSE06": 3.65, "DD-r²SCAN": 4.82, "HISS": 4.36, "r²SCAN": 2.85}, "distance_between_the_minima_u½Å": {"HSE06": 4.4, "DD-r²SCAN": 4.55, "HISS": 4.55, "r²SCAN": 4.32}, "longest_move_of_an_atom_Å": {"HSE06": 0.77, "DD-r²SCAN": 0.8, "HISS": 0.79, "r²SCAN": 0.75}, "part_of_each_relaxation_energy_from_ions_beyond_the_cell_eV": 0.39, "states": [{"charge": 4, "net_spin_μB": 1, "structure_in_HSE06": "One Al lies between the sites, with 6 O at 1.86 to 1.90 Å and 1 Al at 2.33 Å. One Al lies between the sites, with 6 O at 1.78 to 2.16 Å. One Ta lies 0.77 Å from a 6-fold site of Al, with 6 O at 1.86 to 2.27 Å. A 6-fold site of Al is empty, 4.41 Å from the Al, 1.35 Å from the Al and 1.88 Å from the Ta.", "relaxation_energy_eV": {"HSE06": 1.44, "DD-r²SCAN": 1.55, "HISS": 1.54, "r²SCAN": 1.36}, "phonon_energy_meV": {"HSE06": 35, "DD-r²SCAN": 37, "HISS": 37, "r²SCAN": 33}, "Huang_Rhys_factor": {"HSE06": 34.0, "DD-r²SCAN": 35.0, "HISS": 35.0, "r²SCAN": 33.0}}, {"charge": 3, "net_spin_μB": 0, "structure_in_HSE06": "One Al lies between the sites, with 6 O at 1.87 to 1.90 Å and 1 Al at 2.37 Å. One Ta lies 0.75 Å from a 6-fold site of Al, with 6 O at 1.89 to 2.30 Å. Those two atoms are 2.52 Å apart. Of the host's other atoms, these have drawn apart: O–Al from 1.97 to 2.66 Å, O–Al from 1.97 to 2.66 Å and O–Al from 1.97 to 2.66 Å.", "relaxation_energy_eV": {"HSE06": 2.47, "DD-r²SCAN": 2.57, "HISS": 2.61, "r²SCAN": 2.41}, "phonon_energy_meV": {"HSE06": 52, "DD-r²SCAN": 53, "HISS": 54, "r²SCAN": 51}, "Huang_Rhys_factor": {"HSE06": 44.0, "DD-r²SCAN": 44.0, "HISS": 45.0, "r²SCAN": 43.0}}], "electron_capture": {"reaction": "Ta_i(+4) + e⁻ → Ta_i(+3)", "centre": "attractive", "energy_released_eV": {"HSE06": 4.47, "DD-r²SCAN": 5.33, "HISS": 5.09, "r²SCAN": 4.3}, "barrier_on_the_curves_eV": {"DD-r²SCAN": "over 2.5", "HISS": "over 2.5"}, "Marcus's_barrier_eV": {"HSE06": 0.81, "DD-r²SCAN": 1.3, "HISS": 1.1, "r²SCAN": 0.77}, "emitted_light_eV": {"HSE06": 2.0, "DD-r²SCAN": 2.76, "HISS": 2.48, "r²SCAN": 1.89}, "its_width_at_0_K_eV": {"HSE06": 0.58, "DD-r²SCAN": 0.57, "HISS": 0.58, "r²SCAN": 0.59}, "absorbed_light_that_frees_the_carrier_eV": {"HSE06": 5.9, "DD-r²SCAN": 6.88, "HISS": 6.62, "r²SCAN": 5.66}, "doubts_on_the_cross_section": "With the coupling at Ta_i(+4) instead, HSE06 gives 4.9e-22 cm². An attractive centre often captures much faster through its hydrogen-like states.", "direct_multiphonon_cross_section_at_300_K_cm²": {"HSE06": 1.4e-20, "DD-r²SCAN": "under 1e-24", "HISS": 4.8e-24, "r²SCAN": 8.2e-20}, "in_HSE06": {"coupling_eV_per_u½Å": 0.042, "coupling_taken_at": "Ta_i(+3)", "Sommerfeld_factor_at_300_K": 40.0, "coefficient_at_300_K_cm³_per_s": 2.7e-13, "cross_section_cm²": {"150 K": 1.2e-20, "450 K": 3.2e-20}, "its_activation_energy_near_300_K_eV": 0.03}}, "hole_capture": {"reaction": "Ta_i(+3) + h⁺ → Ta_i(+4)", "centre": "repulsive", "energy_released_eV": {"HSE06": 3.65, "DD-r²SCAN": 4.82, "HISS": 4.36, "r²SCAN": 2.85}, "barrier_on_the_curves_eV": {"DD-r²SCAN": "over 2.5", "HISS": "over 2.5"}, "Marcus's_barrier_eV": {"HSE06": 0.37, "DD-r²SCAN": 0.92, "HISS": 0.63, "r²SCAN": 0.13}, "emitted_light_eV": {"HSE06": 2.21, "DD-r²SCAN": 3.27, "HISS": 2.82, "r²SCAN": 1.49}, "its_width_at_0_K_eV": {"HSE06": 0.6, "DD-r²SCAN": 0.61, "HISS": 0.61, "r²SCAN": 0.59}, "absorbed_light_that_frees_the_carrier_eV": {"HSE06": 6.12, "DD-r²SCAN": 7.39, "HISS": 6.97, "r²SCAN": 5.26}, "doubts_on_the_cross_section": "A point charge overstates the repulsion of so heavy or weakly screened a carrier.", "direct_multiphonon_cross_section_at_300_K_cm²": {"HSE06": "under 1e-24", "DD-r²SCAN": "under 1e-24", "HISS": "under 1e-24", "r²SCAN": "under 1e-24"}, "in_HSE06": {"coupling_eV_per_u½Å": 0.0036, "coupling_taken_at": "Ta_i(+4)", "Sommerfeld_factor_at_300_K": 5e-08}}, "agreement_between_methods": {"the_level_lies": {"in the gap's lower half": "HSE06, DD-r²SCAN, HISS and r²SCAN"}, "the_lower_barrier_on_the_curves_is": {"the electron's": "HSE06", "neither, within 0.05 eV or both too high": "DD-r²SCAN and HISS", "the hole's": "r²SCAN"}, "the_electron's_capture_is": {"inverted": "HSE06, DD-r²SCAN, HISS and r²SCAN"}, "the_hole's_capture_is": {"inverted": "HSE06, DD-r²SCAN, HISS and r²SCAN"}, "range_of_λ_among_the_hybrids_as_percent_of_its_mean": 6}, "atoms_in_HSE06": {"orbital_that_takes_the_carrier": "By Löwdin's projections at x = 0.43 and one k-point, which can make like atoms differ, it has 62% on Ta1 (mostly d) and 9% on Al2 (mostly p), and 0% on the half of the atoms that is furthest from the defect.", "bonds_and_near_distances_that_change_most_Å_from_+4_to_+3": ["Al2–O12 2.157 → 2.917", "Al2–O13 2.158 → 2.917", "Al2–O14 2.158 → 2.917", "O12–Al5 2.181 → 2.005", "O13–Al4 2.181 → 2.005", "O14–Al3 2.181 → 2.005"], "columns": "atom | place at x = 0, in Å from the defect's middle | move to x = 1, in Å | moments at x = 0 and 1, in μB | Bader charges likewise", "nearest_atoms": ["Al1 | 0.00 0.00 -3.17 | 0.00 0.00 -0.01 | 0.03 0.00 | 2.57 2.56", "Al2 | 0.00 0.00 2.58 | 0.00 0.00 -0.77 | 0.04 0.00 | 2.56 2.46", "Ta1 | 0.00 0.00 -0.65 | 0.00 0.00 -0.01 | 0.61 0.00 | 2.51 1.86", "O1 | 0.94 -1.43 2.09 | 0.02 -0.01 0.06 | 0.01 0.00 | -1.73 -1.73", "O2 | 0.77 1.53 2.09 | -0.01 0.02 0.06 | 0.01 0.00 | -1.73 -1.73", "O3 | -1.71 -0.10 2.09 | -0.02 -0.02 0.06 | 0.01 0.00 | -1.73 -1.73", "O4 | 0.85 1.37 -2.25 | 0.02 0.01 -0.02 | 0.03 0.00 | -1.67 -1.68", "O5 | -1.61 0.05 -2.25 | -0.02 0.01 -0.02 | 0.03 0.00 | -1.67 -1.68", "O6 | 0.76 -1.42 -2.25 | 0.00 -0.03 -0.02 | 0.03 0.00 | -1.67 -1.68", "O8 | 1.77 0.04 -0.08 | 0.04 -0.04 -0.06 | 0.03 0.00 | -1.47 -1.50", "O9 | -0.92 1.51 -0.08 | 0.01 0.06 -0.06 | 0.03 0.00 | -1.47 -1.50", "O10 | -0.71 1.32 -4.34 | 0.00 0.01 -0.01 | 0.00 0.00 | -1.74 -1.74", "O11 | -0.79 -1.28 -4.34 | -0.01 0.00 -0.01 | 0.00 0.00 | -1.74 -1.74", "O12 | -0.70 -1.37 4.10 | -0.03 -0.12 0.12 | 0.00 0.00 | -1.73 -1.72", "O13 | -0.83 1.29 4.10 | -0.09 0.08 0.12 | 0.00 0.00 | -1.73 -1.72", "O14 | 1.53 0.08 4.10 | 0.12 0.03 0.12 | 0.00 0.00 | -1.73 -1.72", "Al3 | 2.41 1.43 5.57 | -0.01 -0.04 0.00 | 0.00 0.00 | 2.59 2.59", "Al4 | -2.44 1.37 5.57 | 0.04 0.01 0.00 | 0.00 0.00 | 2.59 2.59", "Al5 | 0.03 -2.81 5.57 | -0.02 0.03 0.00 | 0.00 0.00 | 2.59 2.59"]}, "curves_in_HSE06": {"columns": "x | Q in u½Å | the cell's energy in eV above its own minimum, of Ta_i(+4) | of Ta_i(+3). Brackets mark a point that the curve leaves out, as one charge's electrons are changing their state there or before it, and a dash one that wasn't obtained.", "points": ["-0.66 | -2.90 | 2.648 | 5.855", "-0.52 | -2.30 | 1.443 | 4.484", "-0.38 | -1.65 | 0.629 | 3.456", "-0.27 | -1.21 | 0.295 | 2.949", "0.00 | 0.00 | 0.000 | 2.073", "0.14 | 0.63 | 0.043 | 1.744", "0.29 | 1.26 | 0.134 | 1.424", "0.43 | 1.89 | 0.237 | 1.082", "0.57 | 2.52 | 0.342 | 0.722", "0.71 | 3.14 | 0.475 | 0.378", "0.86 | 3.77 | 0.685 | 0.110", "1.00 | 4.40 | 1.044 | 0.000", "1.17 | 5.14 | 1.767 | 0.202", "1.28 | 5.65 | 2.525 | 0.630", "1.41 | 6.19 | 3.640 | 1.430", "1.53 | 6.73 | 5.103 | 2.634"]}, "host_crystal": {"primitive_cell_Å": ["-4.7596 0.0000 0.0000", "2.3798 -4.1219 0.0000", "-2.3798 1.3740 4.3321"], "supercell_matrix": [[-2, -3, -1], [0, 2, -1], [3, 0, -1]], "nearest_image_Å": 12.7, "means_over_directions_in_r²SCAN": {"optical_permittivity": 3.1, "static_permittivity": 10.1, "mean_longitudinal_optical_phonon_meV": 108}, "masses_of_one_band_and_valley_in_HSE06": {"electron": {"density_of_states": 0.38, "harmonic_mean": 0.38}, "hole": {"density_of_states": 2.1, "harmonic_mean": 0.9}}}, "notes_on_the_results": {"notes_with_values_in_HSE06_unless_they_name_another_method": ["The search for starts, in HSE06 or r²SCAN, met a state well under its own lowest Ta_i(+4), at this charge or another, in which the host had rearranged further or another defect had formed. That state wasn't taken as a start.", "At the other charge's structure Ta_i(+3) has a lower electronic state than the one whose values are given: by 0.14 eV in DD-r²SCAN (net spin 2 μB) and 0.12 eV in HISS (net spin 2 μB).", "In HSE06, DD-r²SCAN, HISS and r²SCAN the charge correction of Ta_i(+4) is large or fits poorly, so the level is less sure.", "In HSE06, DD-r²SCAN, HISS and r²SCAN an atom moves by over 0.6 Å, so one straight vibration describes the change only roughly.", "In DD-r²SCAN and HISS the bound on the hole's barrier holds only on this straight line. Two parabolas with the mean relaxation energy would cross at under half that height, so a bent path may be far lower.", "In HISS the bound on the electron's barrier holds only on this straight line. Two parabolas with the mean relaxation energy would cross at under half that height, so a bent path may be far lower."]}, "run_times": ["HSE06 relaxation and search for lower electronic states in our DFT code, 3 runs (191 atoms): 20 to 31 s each on one H100.", "HSE06 in our DFT code: both charges' relaxations, the points of both curves, and the searches for lower electronic states (191 atoms): 234 s on one H100.", "HSE06 relaxation of the perfect supercell, and band edges in the primitive cell, in our DFT code (190 atoms): 22 s on one H200.", "HSE06 electron–phonon couplings with the band edges in our DFT code (191 atoms): 110 s on one H100.", "DD-r²SCAN in our DFT code: both charges' relaxations, the points of both curves, and the searches for lower electronic states (191 atoms): 309 s on one H100.", "DD-r²SCAN relaxation of the perfect supercell, and band edges in the primitive cell, in our DFT code (190 atoms): 14 s on one H200.", "HISS in our DFT code: both charges' relaxations, the points of both curves, and the searches for lower electronic states (191 atoms): 292 s on one H100.", "HISS relaxation of the perfect supercell, and band edges in the primitive cell, in our DFT code (190 atoms): 28 s on one H200.", "r²SCAN in our DFT code: both charges' relaxations, the points of both curves, and the searches for lower electronic states (191 atoms): 1,192 s on 32 vCPUs (AMD EPYC 9755).", "r²SCAN relaxation of the perfect supercell, and band edges in the primitive cell, in our DFT code (190 atoms): 12 s on 32 vCPUs (AMD EPYC)."]}